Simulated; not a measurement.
{"formula": "In2Ga3Bi2", "space_group": "C2/m", "property": "relaxed structure and formation energy", "method": {"name": "r²SCAN+rVV10", "program": "dft"}, "notes": ["The values with spin–orbit coupling rest on a further run, with no atom moved. All the others leave it out.", "The hull is built from a list of measured and predicted phases of these elements, in the same method. Most of those were relaxed by a learned potential and then loosely by DFT, which in a few left the potential's cell as it was.", "Without spin–orbit coupling, which lowers free atoms of Tl, Pb, Bi and Po, the cohesive energy is too high.", "The states at the Fermi level are averaged over about 0.1 eV.", "A label such as Ga1 counts that element's sites, in the structure's order.", "The formation energy is relative to fcc In, α-Ga and rhombohedral Bi.", "Our list of phases has no other structure of this formula, so none was compared."], "structure": {"cell": {"a": 12.388, "b": 4.149, "c": 6.891, "beta": 100.58}, "sites": [["In", "4i", 0.1448, 0, 0.6717], ["Ga", "2a", 0, 0, 0], ["Ga", "4i", 0.2143, 0, 0.1089], ["Bi", "4i", 0.4146, 0, 0.6865]], "relaxed_in": "r²SCAN+rVV10", "before_relaxation": {"source": "a calculated one from the Alexandria database", "space_group": "C2/m", "cell": {"a": 12.462, "b": 4.518, "c": 6.513, "beta": 90.3}, "sites": [["In", "4i", 0.156, 0, 0.6324], ["Ga", "2a", 0, 0, 0], ["Ga", "4i", 0.2315, 0, 0.1255], ["Bi", "4i", 0.4281, 0, 0.7104]]}}, "values": {"formation_energy_eV_per_atom": 0.093, "energy_above_hull_meV_per_atom": 116, "cohesive_energy_eV_per_atom": 2.69, "band_gap_eV": 0.0, "states_at_fermi_level_per_eV_per_atom": 0.4, "unenhanced_sommerfeld_coefficient_mJ_per_K2_per_mol_of_atoms": 0.95, "density_g_per_cm3": 8.17, "volume_Å3_per_atom": 24.87, "magnetic_order": "none", "formation_energy_with_spin_orbit_eV_per_atom": 0.094, "band_gap_with_spin_orbit_eV": 0.0, "states_at_fermi_level_with_spin_orbit_per_eV_per_atom": 0.37, "dimensions_of_bonding": 3, "is_polar": false, "nearest_neighbours_Å": {"Ga–Ga": 2.62, "In–Ga": 2.94, "Ga–Bi": 3.04}, "neighbours": {"In": "4 Ga (2 at 2.94, 1 at 2.98 and 1 at 3.13 Å) and 5 Bi (2 at 3.20, 1 at 3.32 and 2 at 3.54 Å)", "Ga1": "2 Ga at 2.62 Å (180° apart), 4 Bi at 3.04 Å and 2 In at 3.13 Å", "Ga2": "3 Ga (1 at 2.62 and 2 at 2.80 Å), 3 In (2 at 2.94 and 1 at 2.98 Å) and 2 Bi at 3.11 Å", "Bi": "4 Ga (2 at 3.04 and 2 at 3.11 Å), 5 In (2 at 3.20, 1 at 3.32 and 2 at 3.54 Å) and 1 Bi at 3.62 Å"}, "shortest_distances_of_other_pairs_Å": {"In–In": 3.92}, "lowest_mixture_of_other_formulas": [{"formula": "InBi", "space_group": "F-43m", "share_of_atoms": 0.571, "formation_energy_eV_per_atom": -0.04, "structure_is_from": "the Materials Project"}, {"formula": "Ga", "share_of_atoms": 0.429}], "energy_above_that_mixture_meV_per_atom": 116}, "notes_on_the_results": {"notes": ["DFT reaches this structure both by itself and after a learned potential has taken the relaxation's first steps. No distortion of lower symmetry was looked for, except any that an order of spins or orbitals brings, so the crystal may be unstable against one.", "The InBi in the mixture lies 13 meV per atom below a measured form, which is in space group P4/nmm (COD 9008957).", "No lower state came from starting with parallel or opposed spins."], "on_the_method": {"known_error": "On compounds with a large volume per atom in our tests, it missed measured formation enthalpies by 0.06 eV per atom and volumes by 1.7% on average. Its competing phases and elements may have used any of our builds. Put on one zero, their energies agreed within 0.13 meV per atom in nine of ten, but about one magnetic run in fifty ended in another state."}}, "run_times": {"relaxation_and_ground_state": ["The learned potential PET-MAD, first guess at the structure, which DFT may not use (7 atoms): 10 s on 4 vCPUs (AMD EPYC).", "r²SCAN+rVV10 single point, 5 runs (7 atoms): from 9 s (200 k-points, light settings) to 14 s (72 k-points, spin-polarised) on 4 vCPUs, summing to 59 s.", "r²SCAN+rVV10 single point, 8 runs: from 8 s (7 atoms, 560 k-points) to 24 s (14 atoms, 120 k-points, spin-polarised, light settings) on 16 vCPUs, summing to 96 s.", "r²SCAN+rVV10 relaxation, 4 runs (7 atoms): from 9 s (100 k-points, 7 steps) to 19 s (560 k-points, 7 steps) on 16 vCPUs, summing to 56 s.", "r²SCAN+rVV10 single point with band energies (7 atoms, 288 k-points, bands at 348 k-points): 16 s on 16 vCPUs (AMD EPYC).", "r²SCAN+rVV10 single point with density of states (7 atoms, 135 k-points, 1,080-point k-mesh for the density of states): 11 s on 16 vCPUs (AMD EPYC).", "r²SCAN+rVV10+SOC single point with density of states (7 atoms, 135 k-points, 1,080-point k-mesh for the density of states): 33 s on 16 vCPUs (AMD EPYC).", "Together these used 61 vCPU-minutes."]}}